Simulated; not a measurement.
{"formula": "Sc2Rh", "space_group": "Fd-3m", "property": "orbital make-up of the electronic states", "method": {"name": "r²SCAN, with Löwdin's projections of the states", "program": "our DFT code", "known_error": "In our tests on 61 crystals, our DFT code and VASP agreed within 0.05 eV on a centre and 1 point on a share nine times in ten, but another choice of orbitals often changes a share by 10 to 60% of itself, and typically moves a centre by 0.1 eV, or by 0.3 for an early metal's d and 0.7 for a metal's p."}, "notes": ["Our DFT code projects the states on free atoms' orbitals, made orthogonal by Löwdin's method, and our own script averages over energy, so counts and shares are approximate.", "A shell's centre is the mean energy of the middle 80% of its filled states, over all its element's atoms, and its marks are the means around their 10% and 90% points. Its count includes its share of the bonds, so a formally empty shell has one too.", "Energies are from the Fermi level, and states are counted down to −12 eV, or −17 for Sc 3d. A shell may have gaps between its marks, so its centre is a mean and needn't be a level. Weight in a distant band can pull a mark far out, and the centre too.", "Densities of states are of both spins, and are converged to about 5%, except beside narrow peaks and in dips. Those at the Fermi level are averaged over about 0.1 eV, so beside a steep edge they take in its tail.", "The rest of the states lies in shells that aren't named, such as most elements' outer s, or in no orbital, as between the atoms. Most metals' empty p shells aren't projected on, so their neighbours' counts and shares take in part of that weight.", "The d shell of Sc is wide enough to take in part of the neighbours' states, so its weight in the filled states and at the Fermi level can be too high."], "values": {"filled_shells": {"Sc 3d": {"electrons_per_atom": 1.8, "centre_eV": -1.63, "lower_mark_eV": -3.5, "upper_mark_eV": -0.2}, "Rh 4d": {"electrons_per_atom": 8.5, "centre_eV": -2.6, "lower_mark_eV": -3.6, "upper_mark_eV": -1.5}}, "states_at_the_fermi_level_per_eV_per_atom": 1.02, "mean_states_per_eV_per_atom_in_ranges_from_the_fermi_level": {"−1.5 to 0 eV": 0.71, "−0.3 to 0 eV": 0.84, "0 to 0.3 eV": 0.75, "0 to 1.5 eV": 0.98}, "shares_at_the_fermi_level_percent": {"Sc 3d": 73, "Rh 4d": 6, "the rest": 22}, "states_at_the_fermi_level_per_eV_per_atom_of_its_element": {"Sc 3d": 1.11, "Rh 4d": 0.18}}, "structure": {"origin_choice": 2, "cell": {"a": 12.278}, "sites": [["Sc", "16c", 0, 0, 0], ["Sc", "48f", 0.4389, 0.125, 0.125], ["Rh", "32e", 0.2153, 0.2153, 0.2153]], "relaxed_in": "r²SCAN", "starting_structure": "a calculated one from the Alexandria database"}, "ground_state": {"method": "r²SCAN", "program": "our DFT code", "energy_above_hull_meV_per_atom": 28, "magnetic_order": "none"}, "notes_on_the_results": {"notes": ["Within 1.5 eV of the Fermi level the density of states, per eV and atom and averaged over about 0.1 eV, is highest (1.79) at the upper end of that range. Within 1.5 eV of the Fermi level it is lowest (0.38) at −1.25 eV."]}, "run_times": {"this_property": ["Our DFT code, r²SCAN single point with density of states (24 atoms, 5×5×5 k-mesh, 10×10×10 k-mesh for the density of states): 52 s on 16 vCPUs (Intel Xeon)."]}}